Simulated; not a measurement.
{"formula": "Rb2CuBr3Cl", "space_group": "Immm", "property": "electric field gradients and quadrupole couplings", "method": {"name": "r²SCAN+U+rVV10 (U = 3 eV on Cu)", "program": "dft", "known_error": "In our tests on 74 crystals, none a known magnet or with a U, 83 quadrupole couplings lay typically 10% from the measured ones, but small ones can be far off, and in four salts with nearly degenerate d orbitals Fe's Mössbauer splittings were mostly 1.6 to 3 times too large."}, "notes": ["The gradients are for atoms at rest. Vzz is the tensor's principal value of largest size. A coupling is the size of eQVzz/h, for the isotope's tabulated quadrupole moment Q (Stone, IAEA, INDC(NDS)-0833, 2021). A site's number counts its element's sites in the structure's order.", "The gradients are those of the magnetic state, whose order, uneven filling of the orbitals or slight distortion can give a site a gradient or an asymmetry that the structure's symmetry forbids. Where it makes a site's atoms differ, the largest is given. An NQR line leaves out the hyperfine field of that order, which would split it.", "The remaining notes are on the crystal's structure and ground state.", "r²SCAN+U+rVV10 can choose the wrong magnetic order, or give one to a crystal that really has none."], "caution": "The crystal's structure or ground state is in some doubt; see the notes after the results.", "structure": {"cell": {"a": 4.997, "b": 5.139, "c": 16.402}, "sites": [["Rb", "4i", 0, 0, 0.3622], ["Cu", "2a", 0, 0, 0], ["Br", "2d", 0.5, 0, 0.5], ["Br", "4i", 0, 0, 0.154], ["Cl", "2b", 0, 0.5, 0.5]], "relaxed_in": "r²SCAN+U+rVV10 (U = 3 eV on Cu)", "starting_structure": "a calculated one from the Alexandria database"}, "values": {"sites": {"Rb": {"Vzz_1e21_V_per_m2": -0.25, "asymmetry": 0.16, "isotope": "87Rb", "quadrupole_coupling_size_MHz": 0.793, "highest_NQR_line_MHz": 0.398}, "Cu": {"Vzz_1e21_V_per_m2": 8.15, "asymmetry": 0.09, "Vzz_axis": "along c (towards a neighbouring Br)", "isotope": "63Cu", "quadrupole_coupling_size_MHz": 43.4, "highest_NQR_line_MHz": 21.7}, "Br1": {"Vzz_1e21_V_per_m2": 36.0, "asymmetry": 0.08, "isotope": "79Br", "quadrupole_coupling_size_MHz": 269, "highest_NQR_line_MHz": 134}, "Br2": {"Vzz_1e21_V_per_m2": 26.5, "asymmetry": 0.02, "isotope": "79Br", "quadrupole_coupling_size_MHz": 198, "highest_NQR_line_MHz": 99.1}, "Cl": {"Vzz_1e21_V_per_m2": 16.5, "asymmetry": 0.1, "isotope": "35Cl", "quadrupole_coupling_size_MHz": 32.5, "highest_NQR_line_MHz": 16.3}}}, "ground_state": {"method": "r²SCAN+U+rVV10", "program": "dft", "energy_above_hull_meV_per_atom": 31, "magnetic_order": "ferromagnetic", "kind_of_order_is_decided_in_this_method": false}, "notes_on_the_results": {"notes": ["By Löwdin's projections, Cu's d orbitals hold 9.56 electrons, and dxy + dx²−y² − (dxz + dyz)/2 − dz² is +0.22, with z along the axis of Vzz. These counts move charge from anions to cations, so they compare only between sites with like neighbours, and to about 0.03 electron. A positive imbalance makes Vzz more positive, but uneven p orbitals, which aren't counted, often outweigh it.", "At Rb, Br1, Br2 and Cl, a coarser mesh of k-points may change the gradient by up to a quarter, or by 0.04 × 10²¹ V/m² where it is small.", "The remaining notes are on the crystal's structure and ground state.", "The magnetic order is undecided, since the lowest states are too close to rank with confidence.", "The electrons with a U may settle in several states, and this is the lowest that a search found in this cell.", "The crystal comes out as a metal with its U, which suits insulators: a U favours moments, and an order of charges or orbitals that would open a gap can be missed."]}, "run_times": {"this_property": ["r²SCAN+U+rVV10 single point with electric field gradients, 2 runs (7 atoms, spin-polarised): 76 s (972 k-points) and 1.7 min (1,944 k-points) on 16 vCPUs (Intel Xeon).", "r²SCAN+U+rVV10 single point (7 atoms, 400 k-points, spin-polarised): 33 s on 16 vCPUs (Intel Xeon).", "Together these used 57 vCPU-minutes."]}}